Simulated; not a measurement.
{"formula": "Cs2Rb3F5", "space_group": "C2/m", "property": "Bader charges", "method": {"name": "r²SCAN, with Bader's analysis of the density", "program": "our DFT code", "known_error": "In our tests on over 100 crystals, our DFT code's and VASP's mean charges of an element differed by 0.01 e in the median, and by about 0.3 e at most, in perchlorates, where our DFT code's match a calculation with all the electrons."}, "notes": ["A Bader charge is not an oxidation state: in a salt it's usually smaller, and in an alloy it also counts how the atoms share the space.", "Our own script averages the atoms' charges, and gives any maximum of the density on a bond between two like atoms of a non-metal or metalloid to those atoms.", "The remaining notes are on the crystal's structure and ground state.", "The gap of a halide in r²SCAN is typically 25 to 35% too narrow, by our tests."], "values": {"mean_charges_e": {"Cs": 0.9, "Rb": 0.88, "F": -0.88}, "mean_basin_volumes_Å3": {"Cs": 36.7, "Rb": 26.5, "F": 18.4}}, "structure": {"cell": {"a": 14.486, "b": 4.036, "c": 10.413, "beta": 126.01}, "sites": [["Cs", "4i", 0.1748, 0, 0.7718], ["Rb", "2a", 0, 0, 0], ["Rb", "4i", 0.387, 0, 0.6249], ["F", "2d", 0, 0.5, 0.5], ["F", "4i", 0.2027, 0, 0.3071], ["F", "4i", 0.4056, 0, 0.0854]], "relaxed_in": "r²SCAN", "starting_structure": "a calculated one from the Alexandria database"}, "ground_state": {"method": "r²SCAN", "program": "our DFT code", "energy_above_hull_meV_per_atom": 34, "magnetic_order": "none"}, "run_times": {"this_property": ["Our DFT code, r²SCAN single point with Bader charges (10 atoms, 180 k-points): 34 s on 4 vCPUs (Intel Xeon)."]}}